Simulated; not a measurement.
{"property": "core-level binding energies and their shifts (XPS)", "surface": "dried amorphous SiO₂, with strained, exposed Si and 1.4 free OH per nm²", "species": "EtOH (ethanol), adsorbed whole. Its O is bonded to 1 Si of the surface.", "structure_from": "r²SCAN+rVV10 in our DFT code relaxed it, after a search with a learned potential. It's the lowest structure found in which the adsorbate stays whole, and its reactions, which may lead lower, weren't searched for.", "series": ["Core levels after adsorption of water and the alcohols, ROH, on dried amorphous SiO₂, with strained, exposed Si and 1.4 free OH per nm², changing the group R", "Core levels after adsorption of ethyl compounds, EtX, on dried amorphous SiO₂, with strained, exposed Si and 1.4 free OH per nm², changing the head group X", "Core levels after adsorption of EtOH on amorphous SiO₂, changing how the surface is ended"], "slab": "The slab was cut from a glass that the learned potential PET-MAD-S 1.6 quenched from the melt, and that r²SCAN+rVV10 relaxed to zero stress. Its lower part is held, and the cut bonds there are capped with H or OH. That potential chose which silanols to condense, and annealed the top, and r²SCAN+rVV10 then chose among several forms. Here its cell has 59 O, 29 Si, 14 H and 2 C in all, on 1.45 nm², which makes 0.69 of the added species per nm². This is one patch of 1.5 nm² of one glass, whose sites differ from each other and from other patches'. It has strained small rings, and hollows about 5 Å deep. Its two silanols are a vicinal pair, with no hydrogen bond. One top Si is strongly flattened, and may be unusually reactive. The clean face is metastable, as a rearranged form of a slab of 95 atoms lies about 2.4 eV lower in r²SCAN+rVV10.", "definition": "A binding energy is the energy that takes one electron out of that atom's core shell, with the other electrons relaxed and the nuclei held, as in the main line of an X-ray photoelectron spectrum (XPS). It counts from the clean face's vacuum level, with the substrate's own lines held where they are on the clean face, as spectra are aligned in practice. A measured spectrum counts from the sample's Fermi level, and so lies several eV lower, so it's the distances between the lines here, the substrate's included, that compare with one. A shift is this line less the other, so that a positive one is a higher binding energy. Its initial-state part is the change in the depth of the shell's Kohn–Sham level without a hole, and its final-state part is the rest, which is negative where the hole is better screened. Satellites, multiplets and vibrations are left out.", "method": "Plane-wave PAW DFT in VASP 6.6.1, in r²SCAN, HSE06 and PBEsol, all on that one structure, with a cutoff of 450 eV, real-space projectors, Gaussian smearing of 0.05 eV, the Γ point, and the Coulomb kernel cut off across the vacuum. The PAW files are O, Si_GW, H and C. Each energy is the difference of two self-consistent total energies, with and without the hole (ΔSCF). The hole is spherical and has no spin, and the rest of the core is frozen. The runs have no spin. The electron leaves the slab. Our own classical correction turns the thin slab, with a hole in every cell, into a thick solid with one hole. It treats the hole as a charge in a layered dielectric (after Komsa and Pasquarello, Phys. Rev. Lett. 110, 095505, 2013), whose permittivity is the slab's own answer to a field in r²SCAN. With a hole the bands' fillings are held, with few or no empty bands, so VASP's warnings of too few bands and of their order are expected. The energy is minimised until a step gains under 3 meV, or for at most 16 steps (twice, if those still gain over 30), in PBEsol from the ground state's orbitals, and then in each other functional from the last one's. That aims at the state which grows out of the ground state, though where the hole pulls an empty level down, electrons can drift into it. Charges are Bader's, from critic2, and count the hole's own. They're only a rough guide to a shift, since a hole makes its atom's basin swell, and the border between two atoms of one element moves easily. So a species' gain of Bader electrons overstates what the hole draws from the slab, most of all where its atom is bonded to the surface. A bond here is a distance within about 0.4 Å of the sum of two covalent radii.", "scale": "The calculation gives only differences, so each functional is made to match one measured line of each element, which no shift depends on: O 1s at 539.9 eV in H2O gas (as given by Ozaki et al., 2016); C 1s at 290.84 eV in CH4 gas (as given by Wang and Chong, 2025); Si 2p3/2 at 107.1 eV in SiH4 gas (our estimate from the 107.3 eV that Ozaki et al., 2016 give for Si 2p, which we take for the doublet's centre).", "known_errors": "Our lab check was on OH, water and small molecules on oxides, half of them on TiO₂. r²SCAN missed 14 measured shifts between two lines of one element in one sample by 0.30 eV on average, or 11% of their mean size (HSE06 by 0.31 eV and PBEsol by 0.29 eV), and by 1.1 at most, and had the right sign in 14 of the 14 of 0.2 eV or more. It missed 4 distances between lines of unlike elements by 0.34 eV on average, or 0.16% (HSE06 by 0.26 eV and PBEsol by 0.53 eV), and by 0.5 at most. That met our own marks. It had no case like this one, with such a species on this sort of substrate, so these values' errors may be larger. On the molecules by which we chose the PAW files, r²SCAN's shifts differed on average from those of all-electron PySCF, whose whole core relaxes, by 0.03 eV for O (2%; 8 molecules; 0.05 eV in the final-state part alone), 0.05 eV for C (1%; 10 molecules; 0.03 eV in the final-state part alone) and 0.18 eV for Si (7%; 6 molecules; 0.11 eV in the final-state part alone). In tests on a few insulators and semiconductors, a line moved by 0.03 eV on average and 0.16 at most with the holes twice as far apart, at the same coverage (21 holes, in PBEsol); by 0.03 eV on average and 0.10 at most with a thicker slab (9 holes, in PBEsol); by 0.01 eV on average and 0.08 at most with a finer k-mesh (15 holes, in PBEsol); by 0.03 eV on average and 0.13 at most with a cutoff of 600 eV and exact projectors (9 holes, in r²SCAN). Between our thin slabs of one compound, the distance of the substrate's own lines from each other varies by up to about 0.4 eV (0.7 in SrTiO₃). No shift of a surface species from a free molecule was checked against measurements, and such a one also has the error of the face's vacuum level. The lines are for this coverage, and include the field of the species in the other cells. In three PBEsol tests outside metals, a quarter of the coverage moved a line by 0.14 to 0.37 eV, or 14 to 27% of the species' change to the vacuum level. A line also depends on its structure: bonds 0.02 Å shorter moved one molecule's Hf 4f by 0.22 eV.", "substrate": {"about": "Its own lines are of a hole on one atom near the clean slab's middle, which is only 5 Å under its outermost atoms, moved by their initial-state shifts to the mean of that element's atoms there.", "binding_energy_eV": {"Si 2p3/2": {"r²SCAN": 108.81, "HSE06": 108.85, "PBEsol": 108.57}, "O 1s": {"r²SCAN": 538.17, "HSE06": 538.16, "PBEsol": 538.18}}, "standard_deviation_of_those_atoms'_levels_in_r²SCAN_eV": {"Si": 0.18, "O": 0.16}, "electronic_permittivity_in_the_slab's_middle_in_r²SCAN": 2.3, "change_of_the_vacuum_level_from_the_clean_face's_in_r²SCAN_eV": -0.92}, "lines": [{"line": "O 1s", "atom": "O1", "which_is": "O in EtOH, bonded to H and C, and to Si of the surface", "atoms_like_it_with_itself": 1, "bond_lengths_ang": {"H": [0.97], "C": [1.48], "surface Si": [1.83]}, "height_over_the_clean_face's_outermost_heavy_atom_ang": 0.2, "binding_energy_eV": {"r²SCAN": 541.19, "HSE06": 541.21, "PBEsol": 541.16}, "shifts": [{"from": "the substrate's own line", "eV": {"r²SCAN": 3.02, "HSE06": 3.05, "PBEsol": 2.98}, "initial-state_part_in_r²SCAN_eV": 2.75, "final-state_part_in_r²SCAN_eV": 0.27}, {"from": "free EtOH's O bonded to H and C", "eV": {"r²SCAN": 2.43, "HSE06": 2.45, "PBEsol": 2.33}, "initial-state_part_in_r²SCAN_eV": 3.7, "final-state_part_in_r²SCAN_eV": -1.27}], "in_r²SCAN": {"bader_charge_without_and_with_the_hole_e": [-1.3, -0.84], "species'_gain_of_bader_electrons_with_the_hole": 0.15, "correction_for_the_hole's_images_already_included_eV": 2.3}}, {"line": "C 1s", "atom": "C2", "which_is": "C in EtOH, bonded to 2 H, O and C", "atoms_like_it_with_itself": 1, "bond_lengths_ang": {"H": [1.09, 1.09], "O": [1.48], "C": [1.5]}, "height_over_the_clean_face's_outermost_heavy_atom_ang": 0.6, "binding_energy_eV": {"r²SCAN": 293.6, "HSE06": 293.69, "PBEsol": 293.5}, "shifts": [{"from": "free EtOH's C bonded to 2 H, O and C", "eV": {"r²SCAN": 1.26, "HSE06": 1.31, "PBEsol": 1.14}, "initial-state_part_in_r²SCAN_eV": 2.14, "final-state_part_in_r²SCAN_eV": -0.88}], "in_r²SCAN": {"bader_charge_without_and_with_the_hole_e": [0.36, -0.62], "species'_gain_of_bader_electrons_with_the_hole": 0.12, "correction_for_the_hole's_images_already_included_eV": 2.35}}, {"line": "C 1s", "atom": "C3", "which_is": "C in EtOH, bonded to 3 H and C", "atoms_like_it_with_itself": 1, "bond_lengths_ang": {"H": [1.09, 1.09, 1.09], "C": [1.5]}, "height_over_the_clean_face's_outermost_heavy_atom_ang": 0.0, "binding_energy_eV": {"r²SCAN": 291.43, "HSE06": 291.45, "PBEsol": 291.36}, "shifts": [{"from": "free EtOH's C bonded to 3 H and C", "eV": {"r²SCAN": 0.7, "HSE06": 0.7, "PBEsol": 0.59}, "initial-state_part_in_r²SCAN_eV": 1.56, "final-state_part_in_r²SCAN_eV": -0.86}], "in_r²SCAN": {"bader_charge_without_and_with_the_hole_e": [-0.06, -1.13], "species'_gain_of_bader_electrons_with_the_hole": 0.08, "correction_for_the_hole's_images_already_included_eV": 2.32}}, {"line": "Si 2p3/2", "atom": "Si4", "which_is": "surface Si bonded to 4 O, and to O of the species", "atoms_like_it_with_itself": 1, "bond_lengths_ang": {"O": [1.68, 1.72, 1.72, 1.74], "species O": [1.83]}, "height_over_the_clean_face's_outermost_heavy_atom_ang": -1.5, "binding_energy_eV": {"r²SCAN": 109.58, "HSE06": 109.66, "PBEsol": 109.3}, "shifts": [{"from": "the substrate's own line", "eV": {"r²SCAN": 0.77, "HSE06": 0.81, "PBEsol": 0.73}, "initial-state_part_in_r²SCAN_eV": 0.93, "final-state_part_in_r²SCAN_eV": -0.16}], "in_r²SCAN": {"bader_charge_without_and_with_the_hole_e": [3.23, 3.36], "correction_for_the_hole's_images_already_included_eV": 2.16}}], "agreement_of_the_functionals": {"shifts_whose_sign_they_agree_on": 5, "shifts_whose_sign_they_disagree_on": 0, "their_mean_span": "0.11 eV, or 7% of the shifts' mean size"}, "clean_face's_top_atoms'_binding_energies_in_r²SCAN_eV": ["O bonded to H and Si, 0.3 Å deep: 538.64", "Si bonded to 4 O, 1.1 Å deep: 109.34", "O bonded to 2 Si, 1.6 Å deep: 537.91"], "structure": {"about": "In Å, with z along the outward normal. The atoms with lines are numbered, and the rest of the species and the slab's nearest atoms follow.", "cell_ang": [[12.048, 0.0, 0.0], [-0.184, 12.041, 0.0], [0.0, 0.0, 22.0]], "atoms": ["O1 0.00 0.00 0.00", "C2 1.34 -0.48 0.39", "C3 2.42 0.44 -0.13", "Si4 -0.75 0.03 -1.67", "H 2.31 1.45 0.27", "H 2.39 0.49 -1.21", "H 3.39 0.05 0.18", "H 1.39 -1.48 -0.02", "H 1.31 -0.53 1.48", "H -0.21 0.87 0.38", "O 0.21 1.03 -2.63", "O 0.22 -1.33 -2.10", "O -2.26 -0.79 -1.56", "O -1.47 1.50 -1.06", "O 2.40 -0.61 -3.58", "O -2.09 0.53 -4.08", "Si -2.80 2.31 -1.44", "O 2.33 -2.99 -2.57", "Si 0.31 1.77 -4.04", "Si 3.93 -0.17 -3.88", "Si 1.37 -1.80 -3.15", "Si -3.87 -0.40 -1.74", "O 3.99 1.47 -3.79", "O 4.90 -0.85 -2.78", "O -1.91 -2.10 -3.97", "O 2.14 -4.69 -0.69", "O 2.05 -7.28 -0.16", "O 4.53 -2.94 -1.17", "O -3.99 1.15 -1.17", "Si 3.27 -3.93 -1.66", "H 2.94 -7.11 0.15", "Si -2.87 -0.86 -4.36"]}, "run_times": ["the ground state of a slab in VASP, in PBEsol and then r²SCAN and then HSE06, with its answer to a field (104 atoms): 575 s on 16 vCPUs (AMD EPYC).", "a core hole of a slab in VASP, in PBEsol and then r²SCAN and then HSE06, 4 runs (104 atoms): 348 to 523 s each on 16 vCPUs (AMD EPYC, Intel Xeon)."]}